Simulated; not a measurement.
{"formula": "SrAg2In4", "space_group": "Pnma", "property": "orbital make-up of the electronic states", "method": {"name": "r²SCAN, with Löwdin's projections of the states", "program": "our DFT code", "known_error": "In our tests on 61 crystals, our DFT code and VASP agreed within 0.05 eV on a centre and 1 point on a share nine times in ten, but another choice of orbitals often changes a share by 10 to 60% of itself, and typically moves a centre by 0.1 eV, or by 0.3 for an early metal's d and 0.7 for a metal's p."}, "notes": ["Our DFT code projects the states on free atoms' orbitals, made orthogonal by Löwdin's method, and our own script averages over energy, so counts and shares are approximate.", "A shell's centre is the mean energy of the middle 80% of its filled states, over all its element's atoms, and its marks are the means around their 10% and 90% points. Its count includes its share of the bonds, so a formally empty shell has one too.", "Energies are from the Fermi level, and states are counted down to −12 eV, or −17 for In 5s and In 5p. A shell may have gaps between its marks, so its centre is a mean and needn't be a level. Weight in a distant band can pull a mark far out, and the centre too.", "Densities of states are of both spins, and are converged to about 5%, except beside narrow peaks and in dips. Those at the Fermi level are averaged over about 0.1 eV, so beside a steep edge they take in its tail.", "The rest of the states lies in shells that aren't named, such as most elements' outer s, or in no orbital, as between the atoms. Most metals' empty p shells aren't projected on, so their neighbours' counts and shares take in part of that weight.", "The empty d shell of Sr is projected on for the shares, and not for the counts.", "The d shell of Sr is wide enough to take in part of the neighbours' states, so its weight at the Fermi level can be too high.", "These states are calculated without spin–orbit coupling, which would split In 5p."], "structure": {"cell": {"a": 18.857, "b": 4.828, "c": 7.501}, "sites": [["Sr", "4c", 0.1395, 0.25, 0.0225], ["Ag", "4c", 0.2192, 0.25, 0.5336], ["Ag", "4c", 0.4619, 0.25, 0.7384], ["In", "4c", 0.0695, 0.25, 0.4907], ["In", "4c", 0.3085, 0.25, 0.2284], ["In", "4c", 0.3148, 0.25, 0.8305], ["In", "4c", 0.4637, 0.25, 0.3327]], "relaxed_in": "r²SCAN", "starting_structure": "a calculated one from the Alexandria database"}, "values": {"filled_shells": {"Ag 4d": {"electrons_per_atom": 9.8, "centre_eV": -5.29, "lower_mark_eV": -6.0, "upper_mark_eV": -4.5}, "In 5s": {"electrons_per_atom": 1.3, "centre_eV": -5.35, "lower_mark_eV": -8.0, "upper_mark_eV": -1.5}, "In 5p": {"electrons_per_atom": 2.2, "centre_eV": -2.77, "lower_mark_eV": -6.7, "upper_mark_eV": -0.5}}, "states_at_the_fermi_level_per_eV_per_atom": 0.31, "mean_states_per_eV_per_atom_in_ranges_from_the_fermi_level": {"−1.5 to 0 eV": 0.42, "−0.3 to 0 eV": 0.33, "0 to 0.3 eV": 0.32, "0 to 1.5 eV": 0.32}, "shares_at_the_fermi_level_percent": {"In 5p": 61, "Sr 4d": 14, "In 5s": 14, "Ag 4d": 4, "the rest": 7}, "states_at_the_fermi_level_per_eV_per_atom_of_its_element": {"Sr 4d": 0.31, "Ag 4d": 0.044, "In 5s": 0.073, "In 5p": 0.33}}, "ground_state": {"method": "r²SCAN", "program": "our DFT code", "energy_above_hull_meV_per_atom": 15, "magnetic_order": "none"}, "notes_on_the_results": {"notes": ["Within 1.5 eV of the Fermi level the density of states, per eV and atom and averaged over about 0.1 eV, is highest (0.52) at −1.15 eV. Within 1.5 eV of the Fermi level it is lowest (0.29) at +0.60 eV."]}, "run_times": {"this_property": ["Our DFT code, r²SCAN single point with density of states, 2 runs (28 atoms, 120 k-points, 504-point k-mesh for the density of states): 4.1 to 5.1 min each on 16 vCPUs (Intel Xeon).", "Of these, the runs added for the analysis of the shells (methods run: r²SCAN) used 82 vCPU-minutes.", "Of these, the runs added for the analysis of the Fermi level (methods run: r²SCAN) used 66 vCPU-minutes.", "A calculation may also rest on runs that weren't added for it."]}}